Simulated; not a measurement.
{"formula": "WSe2", "space_group": "R3m", "property": "electronic permittivity and Born charges", "method": {"name": "HSE06 perturbation theory, with the ions held, on the structure from r²SCAN+rVV10", "program": "dft", "known_error": "In our tests of HSE06 on 19 crystals without moments, the electronic permittivity was typically 2% from the measured one, and at worst 35% too low."}, "notes": ["The indices and the reflectance, at normal incidence, hold well below the gap and above the vibrations, and the polarisability is by Clausius and Mossotti's relation. A single permittivity is a mean over directions, and the single index and the reflectance follow from the mean electronic permittivity. The principal indices are listed lowest first, and the birefringence is their spread.", "Tensors have x along a and y in the plane of a and b, and a Born tensor is that of the atom at its site's listed position, with a row for each direction of the field. An element's sites are numbered in the structure's order.", "The structure's stability wasn't tested in HSE06.", "The values leave out spin–orbit coupling.", "The remaining notes are on the crystal's structure and ground state.", "The gap in r²SCAN+rVV10 is typically 20 to 30% too narrow, by our tests.", "With spin–orbit coupling a gap in r²SCAN+rVV10 is usually too narrow, so it needn't be nearer the real one than the gap without."], "caution": "Some of these results are doubtful; see the notes after them.", "structure": {"cell": {"a": 3.302, "c": 19.741}, "sites": [["W", "3a", 0, 0, 0], ["Se", "3a", 0, 0, 0.2491], ["Se", "3a", 0, 0, 0.4177]], "relaxed_in": "r²SCAN+rVV10", "starting_structure": "a calculated one from the Alexandria database"}, "values": {"electronic_permittivity": 11.4, "refractive_index": 3.37, "principal_refractive_indices": [2.463, 3.742, 3.742], "birefringence": 1.279, "reflectance_below_the_gap": 0.294, "electronic_polarisability_Å3_per_formula_unit": 11.5, "electronic_permittivity_tensor": [[14.0, 0, 0], [0, 14.0, 0], [0, 0, 6.07]], "born_charges_e": [{"site": "W", "mean": -1.0, "tensor": [[-1.2, 0, 0], [0, -1.2, 0], [0, 0, -0.61]]}, {"site": "Se1", "mean": 0.52, "tensor": [[0.61, 0, 0], [0, 0.61, 0], [0, 0, 0.34]]}, {"site": "Se2", "mean": 0.49, "tensor": [[0.59, 0, 0], [0, 0.59, 0], [0, 0, 0.27]]}]}, "measured": ["Measured on WSe2 (P63/mmc): refractive index 4.5 (at 589 nm, only one index listed).", "Measured on WSe2 (P63/mmc): refractive index 4.5.", "Measured on WSe2 (layered, uniaxial, P63/mmc): size of the birefringence 1.34 (at 1550 nm, optically negative, spectroscopic ellipsometry)."], "ground_state": {"method": "r²SCAN+rVV10", "program": "dft", "energy_above_hull_meV_per_atom": 0, "magnetic_order": "none"}, "notes_on_the_results": {"notes": ["The field's first k-mesh was too coarse, so HSE06's response is from a finer one.", "Where the gap without exact exchange is narrow or closed, as it is here, HSE06's electronic permittivity can be far off."]}, "run_times": {"this_property": ["HSE06 single point (3 atoms, 81 k-points): 8 s on 16 vCPUs (AMD EPYC).", "HSE06 DFPT permittivity and Born charges with their ground state (3 atoms, 81 k-points): 3.6 min on 16 vCPUs (AMD EPYC).", "HSE06 DFPT permittivity and Born charges with their ground state (3 atoms, 432 k-points, 576-point k-mesh for the field's response in a reduced basis, 2,592-point k-mesh for the sum of the electric susceptibility, 48-point k-mesh for the exact exchange in that response): 7.2 min on 32 vCPUs (AMD EPYC).", "Together these used 4.9 vCPU-hours."]}}